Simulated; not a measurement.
{"formula": "BiInF4", "space_group": "I4_1/amd", "property": "relaxed structure and formation energy", "method": {"name": "r²SCAN", "program": "dft", "known_error": "On oxides and halides in our tests, it missed measured formation enthalpies by 0.07 eV per atom and volumes by 1% on average. Its competing phases and elements may have used any of our builds. Put on one zero, their energies agreed within 0.13 meV per atom in nine of ten, but about one magnetic run in fifty ended in another state."}, "notes": ["A learned potential took the relaxation's first steps, and DFT finished it. No distortion of lower symmetry was looked for, except any that an order of spins or orbitals brings, so the crystal may be unstable against one.", "The values with spin–orbit coupling rest on a further run, with no atom moved. All the others leave it out. In our tests on four compounds of Pb, formation energies lay 0.12 eV per atom below measured enthalpies on average without the coupling, and 0.03 below with it.", "The hull is built from a list of measured and predicted phases of these elements, in the same method. Most of those were relaxed by a learned potential and then loosely by DFT, which in a few left the potential's cell as it was.", "Without spin–orbit coupling, which lowers free atoms of Tl, Pb, Bi and Po, the cohesive energy is too high.", "The formation energy is relative to rhombohedral Bi, tetragonal In and F₂ molecules.", "Our list of phases has no other structure of this formula, so none was compared.", "Without spin–orbit coupling, the gap in r²SCAN of a compound of Pb, Bi or Po can be far wider than the real one, as it is in PbTe and Bi₂Te₃.", "With spin–orbit coupling a gap in r²SCAN is usually too narrow, so it needn't be nearer the real one than the gap without."], "values": {"formation_energy_eV_per_atom": -2.244, "energy_above_hull_meV_per_atom": 205, "cohesive_energy_eV_per_atom": 3.61, "band_gap_eV": 2.47, "gap_is_direct": false, "least_direct_gap_eV": 2.52, "density_g_per_cm3": 6.43, "volume_Å3_per_atom": 17.21, "magnetic_order": "none", "formation_energy_with_spin_orbit_eV_per_atom": -2.14, "band_gap_with_spin_orbit_eV": 1.74, "least_direct_gap_with_spin_orbit_eV": 1.92, "dimensions_of_bonding": 3, "is_polar": false, "nearest_neighbours_Å": {"Bi–F": 2.41, "In–F": 2.74}, "neighbours": {"Bi": "8 F at 2.41 Å [BiF₈ cube]", "In": "8 F at 2.74 Å [distorted InF₈ cube]", "F": "2 Bi at 2.41 Å (118° apart) and 2 In at 2.74 Å"}, "lowest_mixture_of_other_formulas": [{"formula": "InF3", "space_group": "R-3c", "share_of_atoms": 0.667, "formation_energy_eV_per_atom": -2.804, "structure_is_from": "the Materials Project"}, {"formula": "BiF3", "space_group": "Pnma", "share_of_atoms": 0.222, "formation_energy_eV_per_atom": -2.612, "structure_is_from": "the Materials Project"}, {"formula": "Bi", "share_of_atoms": 0.111}], "energy_above_that_mixture_meV_per_atom": 205}, "structure": {"origin_choice": 2, "cell": {"a": 6.113, "c": 11.051}, "sites": [["Bi", "4a", 0, 0.75, 0.125], ["In", "4b", 0, 0.25, 0.375], ["F", "16f", 0.2036, 0, 0]], "relaxed_in": "r²SCAN", "before_relaxation": {"source": "a calculated one from the Alexandria database", "space_group": "I4_1/amd", "origin_choice": 2, "cell": {"a": 6.169, "c": 11.191}, "sites": [["Bi", "4a", 0, 0.75, 0.125], ["In", "4b", 0, 0.25, 0.375], ["F", "16f", 0.2031, 0, 0]]}}, "notes_on_the_results": {"notes": ["Through its 8 F, Bi shares edges with 4 Bi and 8 In. Through its 8 F, In shares edges with 8 Bi and 4 In.", "No moments survive from a start with parallel spins.", "The band gap is indirect, from Γ to the zone-boundary point k = (0, 0, 1). The least direct gap lies at Γ. Here k is in the reciprocal axes of the conventional cell."]}, "run_times": {"relaxation_and_ground_state": ["The learned potential PET-MAD, first guess at the structure, which DFT may not use (12 atoms): 12 s on 4 vCPUs (AMD EPYC).", "r²SCAN single point, 2 runs (12 atoms): 5 s (32 k-points) and 9 s (75 k-points, spin-polarised) on 4 vCPUs (AMD EPYC).", "r²SCAN relaxation (12 atoms, 75 k-points, 5 steps): 17 s on 4 vCPUs (AMD EPYC).", "r²SCAN relaxation (12 atoms, 200 k-points, 2 steps): 7 s on 16 vCPUs (AMD EPYC).", "r²SCAN single point with band energies, 2 runs (12 atoms, 75 k-points): 6 s (bands at 11 k-points) and 11 s (bands at 49 k-points) on 4 vCPUs (AMD EPYC).", "r²SCAN+SOC single point with band energies (12 atoms, 32 k-points, bands at 8 k-points): 16 s on 4 vCPUs (AMD EPYC).", "r²SCAN+SOC single point with band energies (12 atoms, 32 k-points, with a search for the band edges over many further k-points): 13 s on 16 vCPUs (AMD EPYC).", "Together these used 10 vCPU-minutes."]}}